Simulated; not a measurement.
{"material": "amorphous Zn₈₀W₂₀ oxide", "nominal_atomic_percent": {"O": 58.33, "W": 8.33, "Zn": 33.33}, "how_its_cells_were_made": "The learned potential PET-MAD-S 1.6 cooled 6 melts of about 96 atoms (starting temperature 3600 to 4200 K) at 80 to 91 K/ps, with its pressure corrected to DFT's, to 45% of their starting temperature, and then to 300 K in a few ps. VASP, in r²SCAN+rVV10 without spin, then relaxed each glass's atoms and volume at 0 K. Springs kept the hot anions from pairing. So fast a quench leaves more disorder than a real glass has, and the composition may really crystallise or unmix.", "cell": "Number 1 of 6. One cell's values scatter about the glass's.", "atoms_in_the_cell": {"O": 57, "W": 8, "Zn": 33}, "structure": {"method": "A learned potential's quench, last relaxed in r²SCAN+rVV10 by our DFT code.", "cubic_cell_side_angstrom": 10.972, "positions_angstrom": {"O": [[4.28, 8.9, 3.5], [2.58, 6.66, 4.81], [7.8, 6.33, 10.44], [7.66, 4.66, 7.64], [5.76, 7.53, 5.13], [4.73, 4.82, 9.37], [1.73, 3.66, 5.14], [7.52, 4.73, 4.66], [1.81, 9.89, 5.03], [9.16, 8.99, 10.57], [1.02, 1.5, 6.49], [7.8, 7.21, 2.56], [10.93, 2.51, 1.19], [8.65, 4.15, 1.47], [4.79, 3.12, 3.39], [3.43, 3.3, 1.09], [5.9, 4.76, 1.06], [9.74, 2.57, 6.35], [0.99, 7.97, 7.17], [3.91, 7.17, 7.25], [8.93, 7.96, 7.25], [8.45, 10.77, 2.16], [0.23, 9.98, 2.37], [5.58, 7.84, 9.7], [10.42, 8.0, 4.94], [10.9, 10.57, 8.44], [2.63, 10.74, 8.39], [6.44, 9.5, 0.72], [4.96, 0.18, 4.41], [8.47, 1.65, 10.9], [5.2, 10.5, 9.0], [9.49, 10.68, 5.49], [10.55, 5.5, 6.02], [2.27, 4.21, 8.24], [1.85, 7.76, 1.76], [1.7, 5.2, 10.69], [7.16, 9.68, 4.28], [7.3, 2.05, 3.99], [2.61, 0.52, 2.24], [3.05, 10.1, 10.91], [5.57, 1.3, 1.19], [1.13, 8.49, 9.91], [3.53, 1.86, 9.85], [10.39, 6.29, 8.56], [0.28, 1.23, 3.94], [10.15, 3.64, 4.05], [3.78, 1.51, 6.86], [10.53, 6.54, 0.69], [4.05, 9.55, 6.28], [9.99, 3.87, 9.79], [3.29, 5.8, 1.7], [0.86, 5.21, 2.69], [5.88, 2.16, 8.43], [4.76, 4.24, 6.29], [4.93, 5.65, 3.55], [0.66, 0.21, 10.95], [6.43, 9.57, 6.72]], "W": [[1.3, 10.23, 9.56], [5.43, 9.4, 5.03], [1.26, 6.14, 1.25], [4.48, 1.09, 8.51], [10.45, 7.27, 6.57], [0.22, 2.57, 5.1], [9.5, 3.02, 0.32], [4.51, 4.4, 2.09]], "Zn": [[8.36, 3.55, 3.34], [3.0, 3.33, 6.61], [8.33, 0.42, 4.04], [5.18, 8.56, 7.91], [8.23, 9.44, 6.21], [8.76, 4.29, 6.14], [1.1, 5.48, 4.62], [3.14, 10.58, 3.79], [2.55, 8.22, 6.02], [7.15, 0.38, 0.77], [10.97, 9.85, 4.31], [5.98, 3.54, 4.91], [1.97, 9.66, 1.48], [3.73, 1.11, 0.79], [7.39, 8.36, 10.37], [8.61, 6.21, 1.23], [3.54, 7.19, 3.15], [10.32, 7.67, 9.9], [5.91, 4.08, 7.94], [5.88, 5.98, 10.36], [3.2, 3.82, 10.17], [8.65, 5.49, 8.95], [9.82, 9.88, 1.09], [5.68, 1.35, 3.06], [2.37, 0.09, 6.45], [4.4, 6.08, 5.58], [7.37, 9.05, 2.39], [10.26, 0.68, 7.01], [4.76, 9.34, 10.73], [0.63, 4.87, 8.97], [3.43, 5.76, 8.27], [0.74, 0.96, 2.04], [6.8, 6.39, 3.92]]}}, "density": {"method": "The volume that VASP's r²SCAN+rVV10 gave after the learned potential's quench.", "known_error": "It was 4% from the measured density (root mean square) in 45 oxide glasses and dense films.", "g_per_cm3": 5.71}, "thermal_conductivity": {"method": "Calculated by the harmonic theory of Allen and Feldman, in r²SCAN+rVV10 without spin, by our plane-wave PAW DFT code. That relaxed the cell's atoms again at its volume, to 0.003 eV/Å, and found its force constants by perturbation theory, at 500 eV and Γ. They were interpolated to 4×4×4 wavevectors, with the long-ranged forces of the Born charges. A mode's diffusivity sums its couplings to the others by the heat flux, and we gave that sum's delta function a Gaussian's standard deviation of 0.96 meV, which is four spacings of the lower half of the modes. The modes have Bose–Einstein statistics, and the structure is frozen at every temperature. Anharmonicity, the long free paths of sound waves, any electrons' heat and a film's interfaces are left out.", "known_error": "It usually reads low, and it failed its check on films. For about 55 bulk oxide glasses at room temperature, it gave a median 0.8 of the measured value, and 0.65 to 1.1 for eight in ten. About a quarter of those were measured as diffusivities, which we multiplied by our own heat capacities. For 19 oxide and nitride films the median was 0.8 too, but that range was 0.5 to 1.6, and it predicted the changes between one laboratory's films no better than assuming none. In–Zn and In–Ga–Zn oxides read 0.45 to 0.75, and no oxide of Hf or Zr could be checked. Other temperatures are nearly unchecked, and the cold values can be much lower still, as Si₃N₄'s was at 100 K.", "at_300_k_w_per_m_k": 0.562, "along_x_y_and_z_at_300_k_w_per_m_k": [0.565, 0.569, 0.552], "by_temperature_w_per_m_k": {"100 K": 0.35, "150 K": 0.438, "200 K": 0.495, "250 K": 0.535, "300 K": 0.562, "400 K": 0.596, "500 K": 0.615, "600 K": 0.627}}, "dielectric_response": {"method": "Perturbation theory in r²SCAN+rVV10 by our DFT code, on a shifted 2×2×2 mesh, with the ions' part from the harmonic modes at Γ. One soft mode can dominate that part in a cell.", "known_error": "These weren't themselves checked against measurements. In 356 oxide cells both constants were a median 2% above those of a method in VASP, whose static constant erred by about 25% against measured oxides. That one was 1.6 to 1.8 times too high for five of nine films with much La or Zr, and only 0.4 to 0.6 of the four highest measured constants, those of Nb₂O₅, SrTa₂O₆, LaLuO₃ and a bismuth borate.", "electronic_dielectric_constant": 3.82, "static_dielectric_constant": 12.1, "mean_born_charges_e": {"O": -1.96, "W": 5.12, "Zn": 2.14}}, "run_times": ["r²SCAN+rVV10 relaxation, perturbation theory with a field and Allen–Feldman sums in our DFT code (98 atoms): 576 s on 16 vCPUs (AMD EPYC)."]}